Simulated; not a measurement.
{"formula": "Na2PbP2O7", "space_group": "P-1", "property": "infrared spectrum", "method": {"name": "r²SCAN, from the harmonic vibrations at Γ and the Born charges", "program": "dft", "known_error": "In our tests of r²SCAN on 200 measured infrared and Raman lines of 41 crystals, half of the frequencies were within 1.6% and nine in ten within 7%, soft ones worst, but no intensity was compared with a measurement."}, "notes": ["By symmetry, the optical modes are 36Ag, seen in Raman spectra alone; and 33Au, seen in infrared spectra alone.", "Only a few kinds of bond are examined in naming a mode's motion, so it may also stretch others.", "The lines are at their harmonic, transverse frequencies. Stability away from Γ wasn't calculated. Intensities are areas, averaged over directions and for a mole of the formula as it's written. A relative one has the largest as 100, and is null where symmetry forbids the line. Only the main shares of the kinetic energy are given.", "The values leave out spin–orbit coupling.", "The remaining notes are on the crystal's structure and ground state.", "The gap in r²SCAN is typically 20 to 30% too narrow, by our tests.", "With spin–orbit coupling a gap in r²SCAN is usually too narrow, so it needn't be nearer the real one than the gap without."], "values": {"infrared_active_lines": 33, "strongest_line_cm-1": 1060, "its_intensity_km_per_mol": 1734, "total_intensity_km_per_mol": 7480, "highest_polar_longitudinal_frequency_cm-1": 1204, "lines": [{"frequency_cm-1": 41, "symmetry": "Ag", "relative_intensity": null, "raman_active": true, "kinetic_energy": "Pb 73%"}, {"frequency_cm-1": 53, "symmetry": "Ag", "relative_intensity": null, "raman_active": true, "kinetic_energy": "Pb 89%"}, {"frequency_cm-1": 70, "symmetry": "Au", "relative_intensity": 3, "raman_active": false, "kinetic_energy": "Na 45%, O 43%"}, {"frequency_cm-1": 71, "symmetry": "Ag", "relative_intensity": null, "raman_active": true, "kinetic_energy": "Pb 44%, Na 25%, O 24%"}, {"frequency_cm-1": 84, "symmetry": "Au", "relative_intensity": 3, "raman_active": false, "kinetic_energy": "Pb 39%, O 28%, Na 26%"}, {"frequency_cm-1": 84, "symmetry": "Ag", "relative_intensity": null, "raman_active": true, "kinetic_energy": "Na 36%, O 34%, Pb 20%"}, {"frequency_cm-1": 94, "symmetry": "Au", "relative_intensity": 4, "raman_active": false, "kinetic_energy": "O 40%, Pb 30%, Na 19%"}, {"frequency_cm-1": 95, "symmetry": "Ag", "relative_intensity": null, "raman_active": true, "kinetic_energy": "O 50%, Na 28%, P 16%"}, {"frequency_cm-1": 95, "symmetry": "Au", "relative_intensity": 0, "raman_active": false, "kinetic_energy": "Na 39%, O 35%, Pb 20%"}, {"frequency_cm-1": 101, "symmetry": "Ag", "relative_intensity": null, "raman_active": true, "kinetic_energy": "O 51%, P 19%, Na 16%"}, {"frequency_cm-1": 111, "symmetry": "Ag", "relative_intensity": null, "raman_active": true, "kinetic_energy": "O 47%, Na 24%, Pb 19%"}, {"frequency_cm-1": 114, "symmetry": "Au", "relative_intensity": 12, "raman_active": false, "kinetic_energy": "Na 57%, O 33%"}, {"frequency_cm-1": 122, "symmetry": "Ag", "relative_intensity": null, "raman_active": true, "kinetic_energy": "O 60%, Na 18%"}, {"frequency_cm-1": 123, "symmetry": "Au", "relative_intensity": 4, "raman_active": false, "kinetic_energy": "O 46%, Pb 33%"}, {"frequency_cm-1": 139, "symmetry": "Ag", "relative_intensity": null, "raman_active": true, "kinetic_energy": "Na 48%, O 40%"}, {"frequency_cm-1": 142, "symmetry": "Au", "relative_intensity": 2, "raman_active": false, "kinetic_energy": "O 49%, Na 33%"}, {"frequency_cm-1": 152, "symmetry": "Ag", "relative_intensity": null, "raman_active": true, "kinetic_energy": "O 41%, Na 38%"}, {"frequency_cm-1": 163, "symmetry": "Au", "relative_intensity": 3, "raman_active": false, "kinetic_energy": "O 81%", "motion": "bends P₂O₇ groups"}, {"frequency_cm-1": 169, "symmetry": "Ag", "relative_intensity": null, "raman_active": true, "kinetic_energy": "O 61%, Na 31%"}, {"frequency_cm-1": 178, "symmetry": "Ag", "relative_intensity": null, "raman_active": true, "kinetic_energy": "O 71%, P 17%"}, {"frequency_cm-1": 182, "symmetry": "Au", "relative_intensity": 2, "raman_active": false, "kinetic_energy": "Na 50%, O 42%"}, {"frequency_cm-1": 184, "symmetry": "Ag", "relative_intensity": null, "raman_active": true, "kinetic_energy": "Na 72%, O 22%"}, {"frequency_cm-1": 196, "symmetry": "Au", "relative_intensity": 5, "raman_active": false, "kinetic_energy": "O 52%, Na 33%"}, {"frequency_cm-1": 196, "symmetry": "Ag", "relative_intensity": null, "raman_active": true, "kinetic_energy": "Na 57%, O 38%"}, {"frequency_cm-1": 209, "symmetry": "Au", "relative_intensity": 5, "raman_active": false, "kinetic_energy": "Na 51%, O 38%"}, {"frequency_cm-1": 217, "symmetry": "Ag", "relative_intensity": null, "raman_active": true, "kinetic_energy": "Na 68%, O 24%"}, {"frequency_cm-1": 219, "symmetry": "Au", "relative_intensity": 2, "raman_active": false, "kinetic_energy": "Na 60%, O 32%"}, {"frequency_cm-1": 227, "symmetry": "Au", "relative_intensity": 6, "raman_active": false, "kinetic_energy": "O 50%, Na 43%"}, {"frequency_cm-1": 230, "symmetry": "Ag", "relative_intensity": null, "raman_active": true, "kinetic_energy": "Na 46%, O 46%"}, {"frequency_cm-1": 235, "symmetry": "Au", "relative_intensity": 5, "raman_active": false, "kinetic_energy": "Na 49%, O 44%"}, {"frequency_cm-1": 244, "symmetry": "Au", "relative_intensity": 10, "raman_active": false, "kinetic_energy": "O 52%, Na 39%"}, {"frequency_cm-1": 245, "symmetry": "Ag", "relative_intensity": null, "raman_active": true, "kinetic_energy": "Na 54%, O 40%"}, {"frequency_cm-1": 254, "symmetry": "Ag", "relative_intensity": null, "raman_active": true, "kinetic_energy": "O 67%, P 16%"}, {"frequency_cm-1": 319, "symmetry": "Au", "relative_intensity": 3, "raman_active": false, "kinetic_energy": "O 88%", "motion": "bends P₂O₇ groups"}, {"frequency_cm-1": 325, "symmetry": "Ag", "relative_intensity": null, "raman_active": true, "kinetic_energy": "O 89%", "motion": "bends P₂O₇ groups"}, {"frequency_cm-1": 343, "symmetry": "Ag", "relative_intensity": null, "raman_active": true, "kinetic_energy": "O 90%", "motion": "bends P₂O₇ groups"}, {"frequency_cm-1": 344, "symmetry": "Au", "relative_intensity": 4, "raman_active": false, "kinetic_energy": "O 90%", "motion": "bends P₂O₇ groups"}, {"frequency_cm-1": 353, "symmetry": "Ag", "relative_intensity": null, "raman_active": true, "kinetic_energy": "O 84%", "motion": "bends P₂O₇ groups"}, {"frequency_cm-1": 359, "symmetry": "Au", "relative_intensity": 2, "raman_active": false, "kinetic_energy": "O 89%", "motion": "bends P₂O₇ groups"}, {"frequency_cm-1": 416, "symmetry": "Ag", "relative_intensity": null, "raman_active": true, "kinetic_energy": "O 97%", "motion": "bends P₂O₇ groups"}, {"frequency_cm-1": 431, "symmetry": "Au", "relative_intensity": 1, "raman_active": false, "kinetic_energy": "O 96%", "motion": "bends P₂O₇ groups"}, {"frequency_cm-1": 478, "symmetry": "Ag", "relative_intensity": null, "raman_active": true, "kinetic_energy": "O 89%", "motion": "bends P₂O₇ groups"}, {"frequency_cm-1": 478, "symmetry": "Au", "relative_intensity": 2, "raman_active": false, "kinetic_energy": "O 90%", "motion": "bends P₂O₇ groups"}, {"frequency_cm-1": 507, "symmetry": "Au", "relative_intensity": 13, "raman_active": false, "kinetic_energy": "O 76%, P 23%", "motion": "bends P₂O₇ groups"}, {"frequency_cm-1": 512, "symmetry": "Ag", "relative_intensity": null, "raman_active": true, "kinetic_energy": "O 75%, P 24%", "motion": "bends P₂O₇ groups"}, {"frequency_cm-1": 515, "symmetry": "Au", "relative_intensity": 7, "raman_active": false, "kinetic_energy": "O 76%, P 23%", "motion": "bends P₂O₇ groups"}, {"frequency_cm-1": 517, "symmetry": "Ag", "relative_intensity": null, "raman_active": true, "kinetic_energy": "O 77%, P 22%", "motion": "bends P₂O₇ groups"}, {"frequency_cm-1": 533, "symmetry": "Au", "relative_intensity": 26, "raman_active": false, "kinetic_energy": "O 62%, P 38%", "motion": "bends P₂O₇ groups"}, {"frequency_cm-1": 556, "symmetry": "Au", "relative_intensity": 7, "raman_active": false, "kinetic_energy": "O 77%, P 23%", "motion": "bends P₂O₇ groups"}, {"frequency_cm-1": 560, "symmetry": "Ag", "relative_intensity": null, "raman_active": true, "kinetic_energy": "O 68%, P 31%", "motion": "bends P₂O₇ groups"}, {"frequency_cm-1": 568, "symmetry": "Ag", "relative_intensity": null, "raman_active": true, "kinetic_energy": "O 76%, P 23%", "motion": "bends P₂O₇ groups"}, {"frequency_cm-1": 604, "symmetry": "Au", "relative_intensity": 0, "raman_active": false, "kinetic_energy": "O 76%, P 24%", "motion": "bends P₂O₇ groups"}, {"frequency_cm-1": 609, "symmetry": "Ag", "relative_intensity": null, "raman_active": true, "kinetic_energy": "O 78%, P 21%", "motion": "bends P₂O₇ groups"}, {"frequency_cm-1": 721, "symmetry": "Au", "relative_intensity": 13, "raman_active": false, "kinetic_energy": "O 55%, P 45%", "motion": "stretches P–O symmetrically"}, {"frequency_cm-1": 738, "symmetry": "Ag", "relative_intensity": null, "raman_active": true, "kinetic_energy": "O 56%, P 44%", "motion": "stretches P–O symmetrically"}, {"frequency_cm-1": 868, "symmetry": "Ag", "relative_intensity": null, "raman_active": true, "kinetic_energy": "O 77%, P 22%", "motion": "stretches P–O antisymmetrically"}, {"frequency_cm-1": 868, "symmetry": "Au", "relative_intensity": 60, "raman_active": false, "kinetic_energy": "O 80%, P 20%", "motion": "stretches P–O antisymmetrically"}, {"frequency_cm-1": 963, "symmetry": "Au", "relative_intensity": 10, "raman_active": false, "kinetic_energy": "O 96%", "motion": "stretches P–O"}, {"frequency_cm-1": 966, "symmetry": "Ag", "relative_intensity": null, "raman_active": true, "kinetic_energy": "O 97%", "motion": "stretches P–O"}, {"frequency_cm-1": 1012, "symmetry": "Ag", "relative_intensity": null, "raman_active": true, "kinetic_energy": "O 78%, P 22%", "motion": "stretches P–O"}, {"frequency_cm-1": 1012, "symmetry": "Au", "relative_intensity": 8, "raman_active": false, "kinetic_energy": "O 80%, P 20%", "motion": "stretches P–O symmetrically"}, {"frequency_cm-1": 1059, "symmetry": "Ag", "relative_intensity": null, "raman_active": true, "kinetic_energy": "O 59%, P 41%", "motion": "stretches P–O antisymmetrically"}, {"frequency_cm-1": 1060, "symmetry": "Au", "relative_intensity": 100, "raman_active": false, "kinetic_energy": "O 58%, P 42%", "motion": "stretches P–O antisymmetrically"}, {"frequency_cm-1": 1061, "symmetry": "Ag", "relative_intensity": null, "raman_active": true, "kinetic_energy": "O 58%, P 42%", "motion": "stretches P–O antisymmetrically"}, {"frequency_cm-1": 1071, "symmetry": "Au", "relative_intensity": 19, "raman_active": false, "kinetic_energy": "O 58%, P 42%", "motion": "stretches P–O antisymmetrically"}, {"frequency_cm-1": 1126, "symmetry": "Ag", "relative_intensity": null, "raman_active": true, "kinetic_energy": "O 56%, P 44%", "motion": "stretches P–O antisymmetrically"}, {"frequency_cm-1": 1131, "symmetry": "Au", "relative_intensity": 75, "raman_active": false, "kinetic_energy": "O 54%, P 46%", "motion": "stretches P–O antisymmetrically"}, {"frequency_cm-1": 1163, "symmetry": "Au", "relative_intensity": 13, "raman_active": false, "kinetic_energy": "O 56%, P 44%", "motion": "stretches P–O antisymmetrically"}, {"frequency_cm-1": 1168, "symmetry": "Ag", "relative_intensity": null, "raman_active": true, "kinetic_energy": "O 55%, P 45%", "motion": "stretches P–O antisymmetrically"}]}, "structure": {"cell": {"a": 5.502, "b": 6.915, "c": 9.371, "alpha": 105.9, "beta": 96.77, "gamma": 108.7}, "sites": [["Na", "2i", 0.0909, 0.2856, 0.4927], ["Na", "2i", 0.3488, 0.6325, 0.2711], ["Pb", "2i", 0.1378, 0.1306, 0.8732], ["P", "2i", 0.2512, 0.6374, 0.8589], ["P", "2i", 0.4776, 0.8602, 0.6577], ["O", "2i", 0.0143, 0.6941, 0.8168], ["O", "2i", 0.2163, 0.4076, 0.7605], ["O", "2i", 0.2357, 0.0258, 0.342], ["O", "2i", 0.3257, 0.0134, 0.6748], ["O", "2i", 0.332, 0.6553, 0.5241], ["O", "2i", 0.3441, 0.6793, 0.027], ["O", "2i", 0.4962, 0.7978, 0.8137]], "relaxed_in": "r²SCAN", "starting_structure": "a measured one from the Crystallography Open Database"}, "ground_state": {"method": "r²SCAN", "program": "dft", "energy_above_hull_meV_per_atom": 0, "magnetic_order": "none"}, "notes_on_the_results": {"notes": ["The Born charges, as means over directions and each element's atoms, are 1.16 for Na, 3.07 for Pb, 3.44 for P and −1.75 for O. A line's dipole needn't follow from the mean Born charges, since their principal values run from 2.75 to 4.20 for P and from −3.26 to −1.00 for O."]}, "run_times": {"this_property": ["r²SCAN DFPT Γ-point phonons, permittivity and Born charges with their ground state (24 atoms, 40 k-points, further k-points of its own for the field's response): 66 s on 16 vCPUs (AMD EPYC)."]}}